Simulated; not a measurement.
{"formula": "CePu4Co3", "space_group": "P4/mbm", "property": "electric field gradients and quadrupole couplings", "method": {"name": "r²SCAN", "program": "dft", "known_error": "In our tests on 74 crystals, none a known magnet or with a U, 83 quadrupole couplings lay typically 10% from the measured ones, but small ones can be far off, and in four salts with nearly degenerate d orbitals Fe's Mössbauer splittings were mostly 1.6 to 3 times too large."}, "notes": ["The gradients are for atoms at rest. Vzz is the tensor's principal value of largest size. A coupling is the size of eQVzz/h, for the isotope's tabulated quadrupole moment Q (Stone, IAEA, INDC(NDS)-0833, 2021). A site's number counts its element's sites in the structure's order.", "Spin–orbit coupling is left out, which can move the gradients at and beside Ce and Pu. In our tests it moved some heavy elements' by next to nothing, and Bi's in Bi₂Se₃ by over half.", "The gradients are those of the magnetic state, whose order, uneven filling of the orbitals or slight distortion can give a site a gradient or an asymmetry that the structure's symmetry forbids. Where it makes a site's atoms differ, the largest is given. An NQR line leaves out the hyperfine field of that order, which would split it.", "The remaining notes are on the crystal's structure and ground state.", "r²SCAN leaves the 4f electron of trivalent Ce at the Fermi level, which can make an insulator a metal. A partly filled 4f shell has several states in r²SCAN, and a calculation can end in one that is up to 0.1 eV per atom above the lowest. r²SCAN puts the magnetic metals Cr, Fe and Co too low in energy beside many of their compounds, so one that has been made can seem unstable, most of all where that element is among its competing phases.", "A partly filled 5f shell has several states in r²SCAN, and a calculation can end in one that is up to 0.1 eV per atom above the lowest, with another gap and another ranking of the magnetic orders. In our tests, r²SCAN's volumes for metals with moments on plutonium ran from 6% too small to 10% too large. An order of the 5f electrons can distort a crystal far more here than it really does: in our tests it strained a cubic one by 3.5%.", "The ground state's moments on plutonium are the spins alone, without the orbital moments that spin–orbit coupling brings. The real moments on plutonium, and their order, may be quite different, and in many such metals they vanish.", "DFT can miss strong correlation in the 5f bands of plutonium, so the real states at the Fermi level may be quite different.", "r²SCAN can give a metal moments that are too large, or that the real one lacks, and can choose the wrong order."], "caution": "The crystal's structure or ground state is in some doubt; see the notes after the results.", "structure": {"cell": {"a": 10.481, "c": 5.897}, "sites": [["Ce", "4f", 0, 0.5, 0.2461], ["Pu", "8i", 0.0666, 0.2212, 0], ["Pu", "8j", 0.1058, 0.7992, 0.5], ["Co", "4e", 0, 0, 0.2559], ["Co", "4g", 0.178, 0.678, 0], ["Co", "4h", 0.3706, 0.8706, 0.5]], "relaxed_in": "r²SCAN", "starting_structure": "a measured one from the Crystallography Open Database"}, "values": {"sites": {"Ce": {"Vzz_1e21_V_per_m2": null}, "Pu1": {"Vzz_1e21_V_per_m2": null}, "Pu2": {"Vzz_1e21_V_per_m2": null}, "Co1": {"Vzz_1e21_V_per_m2": 0.42, "asymmetry": 0.0, "Vzz_axis": "along c (towards a neighbouring Co)", "isotope": "59Co", "quadrupole_coupling_size_MHz": 4.3, "highest_NQR_line_MHz": 0.922}, "Co2": {"Vzz_1e21_V_per_m2": -7.83, "asymmetry": 0.37, "Vzz_axis": "along c", "isotope": "59Co", "quadrupole_coupling_size_MHz": 79.5, "highest_NQR_line_MHz": 16.8}, "Co3": {"Vzz_1e21_V_per_m2": 7.88, "asymmetry": 0.71, "Vzz_axis": "at right angles to c", "isotope": "59Co", "quadrupole_coupling_size_MHz": 80.0, "highest_NQR_line_MHz": 16.2}}}, "ground_state": {"method": "r²SCAN", "program": "dft", "energy_above_hull_meV_per_atom": 92, "magnetic_order": "ferrimagnetic", "kind_of_order_is_decided_in_this_method": false}, "notes_on_the_results": {"notes": ["In 10²¹ V/m², Vzz comes out as −24.7 (asymmetry 0.34) at Ce, −9.2 (asymmetry 0.63) at Pu1 and +25.5 (asymmetry 0.58) at Pu2. That isn't given as a value, since the f shell may be partly filled, and this calculation can't be relied on for which of its orbitals are filled.", "By Löwdin's projections, Co1's d orbitals hold 7.85 electrons, and dxy + dx²−y² − (dxz + dyz)/2 − dz² is +0.13, with z along the axis of Vzz; Co2's d orbitals hold 7.80 electrons, and dxy + dx²−y² − (dxz + dyz)/2 − dz² is −0.08, with z along the axis of Vzz; Co3's d orbitals hold 7.85 electrons, and dxy + dx²−y² − (dxz + dyz)/2 − dz² is +0.06, with z along the axis of Vzz. These counts move charge from anions to cations, so they compare only between sites with like neighbours, and to about 0.03 electron. A positive imbalance makes Vzz more positive, but uneven p orbitals, which aren't counted, often outweigh it.", "The remaining notes are on the crystal's structure and ground state.", "The crystal's relaxation began in space group I4/mcm with 16 atoms in the primitive cell, and didn't keep that symmetry.", "The magnetic order is undecided, since the lowest states are too close to rank with confidence.", "Against the structure on which the magnetic orders were first compared, the lowest one's relaxation strains the crystal by up to 2.0% and shifts atoms by up to 0.40 Å."]}, "run_times": {"this_property": ["r²SCAN single point with electric field gradients, 2 runs (32 atoms, spin-polarised): 4.2 min (80 k-points) and 7.4 min (160 k-points) on 16 vCPUs (AMD EPYC).", "r²SCAN single point (32 atoms, 128 k-points, spin-polarised): 7.3 min on 16 vCPUs (AMD EPYC).", "Together these used 5.1 vCPU-hours."]}}